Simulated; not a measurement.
{"series": "The ions of WF₂₋ₙ(NH2)ₙ, in the gas", "what_changes": "the number of F ligands that NH2 replaces, n", "about": "These values are gathered from the members' own records, and the series may have further members that aren't given here. A pair of members is compared in the methods that have both. The methods disagree on it if two put it in opposite orders, each by more than any stated margin, and it's otherwise too close to tell if one is within that margin. Signs are counted likewise. A percentage is null where the mean size is within the margin. Agreement between methods doesn't show that they're right.", "quantities": [{"quantity": "the vertical ionisation energy, in eV", "methods_and_checks": ["Single points in PySCF, in a triple-zeta basis with diffuse functions (quadruple zeta for CCSD(T)), on ωB97X-D3(BJ) structures, with a shared spin–orbit shift and, unless the value is vertical, zero-point energy. A member may never have been made. The check that follows covers only the members that are marked as within it. On 24 measured vertical ionisation energies of transition metals' compounds (d⁰ and d¹⁰ halides and oxides, metallocenes and two carbonyls), ωB97M-V is off by a mean of 0.22 eV (2.3%), which passes the limit of 5% that was set beforehand, as do its trends."], "members": [{"member": "WF2", "note": "The methods disagree on the spin of WF2: the singlet is lower in r²SCAN-D4, by up to 0.13 eV. The relaxed WF2 is taken as the triplet in every method. The methods disagree on the spin of WF2: the quintet is lower in r²SCAN-D4, by up to 0.09 eV. The relaxed WF2 is taken as the triplet in every method.", "ωB97M-V": 8.87, "PBE0-D3(BJ)": 8.48, "r²SCAN-D4": 8.24, "B2GP-PLYP-D3(BJ)": 8.66, "CCSD(T)": 8.62}, {"member": "WF(NH2)", "note": "The methods disagree on the spin of WF(NH2): the quintet is lower in PBE0-D3(BJ) and r²SCAN-D4, by up to 0.37 eV. The relaxed WF(NH2) is taken as the triplet in every method. The methods disagree on the spin of WF(NH2): the singlet is lower in r²SCAN-D4, by up to 0.10 eV. The relaxed WF(NH2) is taken as the triplet in every method.", "ωB97M-V": 7.77, "PBE0-D3(BJ)": 7.39, "r²SCAN-D4": 7.18, "B2GP-PLYP-D3(BJ)": 7.6, "CCSD(T)": 7.57}, {"member": "W(NH2)2", "note": "The methods disagree on the spin of W(NH2)2: the triplet is lower in ωB97M-V, by up to 0.04 eV. The relaxed W(NH2)2 is taken as the quintet in every method.", "ωB97M-V": 7.42, "PBE0-D3(BJ)": 7.42, "r²SCAN-D4": 7.34, "B2GP-PLYP-D3(BJ)": 7.39, "CCSD(T)": 7.45}], "agreement": {"margin": 0.05, "all methods": {"on_each_member's_sign": {"agree": 3, "disagree": 0}, "on_each_pair's_order": {"agree": 2, "disagree": 1}}, "PBE0-D3(BJ) against ωB97M-V": {"on_each_member's_sign": {"agree": 3, "disagree": 0}, "on_each_pair's_order": {"agree": 2, "disagree": 0, "too_close_to_tell": 1}, "mean_difference": -0.257, "mean_absolute_difference_as_percent_of_the_mean_size": 3.2, "mean_absolute_difference_in_changes_between_members_as_percent_of_their_mean_size": 26.9}, "r²SCAN-D4 against ωB97M-V": {"on_each_member's_sign": {"agree": 3, "disagree": 0}, "on_each_pair's_order": {"agree": 2, "disagree": 1}, "mean_difference": -0.433, "mean_absolute_difference_as_percent_of_the_mean_size": 5.4, "mean_absolute_difference_in_changes_between_members_as_percent_of_their_mean_size": 37.9}, "B2GP-PLYP-D3(BJ) against ωB97M-V": {"on_each_member's_sign": {"agree": 3, "disagree": 0}, "on_each_pair's_order": {"agree": 3, "disagree": 0}, "mean_difference": -0.137, "mean_absolute_difference_as_percent_of_the_mean_size": 1.7, "mean_absolute_difference_in_changes_between_members_as_percent_of_their_mean_size": 12.4}, "CCSD(T) against ωB97M-V": {"on_each_member's_sign": {"agree": 3, "disagree": 0}, "on_each_pair's_order": {"agree": 3, "disagree": 0}, "mean_difference": -0.14, "mean_absolute_difference_as_percent_of_the_mean_size": 2.0, "mean_absolute_difference_in_changes_between_members_as_percent_of_their_mean_size": 19.3}}}, {"quantity": "the adiabatic ionisation energy, in eV", "methods_and_checks": ["Single points in PySCF, in a triple-zeta basis with diffuse functions (quadruple zeta for CCSD(T)), on ωB97X-D3(BJ) structures, with a shared spin–orbit shift and, unless the value is vertical, zero-point energy. A member may never have been made. Each ion has the lowest form that any start reached. Other isomers weren't searched for, and may lie lower. The check that follows covers only the members that are marked as within it. On 23 measured adiabatic ionisation energies of transition metals' compounds (small oxides, carbonyls, Cp compounds and three monofluorides), ωB97M-V is off by a mean of 0.22 eV (2.9%), which passes the limit of 5% that was set beforehand, as do its trends."], "members": [{"member": "WF2", "note": "The methods disagree on the spin of WF2: the singlet is lower in r²SCAN-D4, by up to 0.13 eV. The relaxed WF2 is taken as the triplet in every method. The methods disagree on the spin of WF2: the quintet is lower in r²SCAN-D4, by up to 0.09 eV. The relaxed WF2 is taken as the triplet in every method.", "ωB97M-V": 8.76, "PBE0-D3(BJ)": 8.36, "r²SCAN-D4": 8.12, "B2GP-PLYP-D3(BJ)": 8.57, "CCSD(T)": 8.54}, {"member": "WF(NH2)", "note": "The methods disagree on the spin of WF(NH2): the quintet is lower in PBE0-D3(BJ) and r²SCAN-D4, by up to 0.37 eV. The relaxed WF(NH2) is taken as the triplet in every method. The methods disagree on the spin of WF(NH2): the singlet is lower in r²SCAN-D4, by up to 0.10 eV. The relaxed WF(NH2) is taken as the triplet in every method.", "ωB97M-V": 7.62, "PBE0-D3(BJ)": 7.24, "r²SCAN-D4": 7.03, "B2GP-PLYP-D3(BJ)": 7.47, "CCSD(T)": 7.47}, {"member": "W(NH2)2", "note": "The methods disagree on the spin of W(NH2)2: the triplet is lower in ωB97M-V, by up to 0.04 eV. The relaxed W(NH2)2 is taken as the quintet in every method.", "ωB97M-V": 6.47, "PBE0-D3(BJ)": 6.47, "r²SCAN-D4": 6.38, "B2GP-PLYP-D3(BJ)": 6.41, "CCSD(T)": 6.54}], "agreement": {"margin": 0.05, "all methods": {"on_each_member's_sign": {"agree": 3, "disagree": 0}, "on_each_pair's_order": {"agree": 3, "disagree": 0}}, "PBE0-D3(BJ) against ωB97M-V": {"on_each_member's_sign": {"agree": 3, "disagree": 0}, "on_each_pair's_order": {"agree": 3, "disagree": 0}, "mean_difference": -0.26, "mean_absolute_difference_as_percent_of_the_mean_size": 3.4, "mean_absolute_difference_in_changes_between_members_as_percent_of_their_mean_size": 17.5}, "r²SCAN-D4 against ωB97M-V": {"on_each_member's_sign": {"agree": 3, "disagree": 0}, "on_each_pair's_order": {"agree": 3, "disagree": 0}, "mean_difference": -0.44, "mean_absolute_difference_as_percent_of_the_mean_size": 5.8, "mean_absolute_difference_in_changes_between_members_as_percent_of_their_mean_size": 24.0}, "B2GP-PLYP-D3(BJ) against ωB97M-V": {"on_each_member's_sign": {"agree": 3, "disagree": 0}, "on_each_pair's_order": {"agree": 3, "disagree": 0}, "mean_difference": -0.133, "mean_absolute_difference_as_percent_of_the_mean_size": 1.8, "mean_absolute_difference_in_changes_between_members_as_percent_of_their_mean_size": 5.7}, "CCSD(T) against ωB97M-V": {"on_each_member's_sign": {"agree": 3, "disagree": 0}, "on_each_pair's_order": {"agree": 3, "disagree": 0}, "mean_difference": -0.1, "mean_absolute_difference_as_percent_of_the_mean_size": 1.9, "mean_absolute_difference_in_changes_between_members_as_percent_of_their_mean_size": 12.7}}}, {"quantity": "the adiabatic electron affinity, in eV", "methods_and_checks": ["Single points in PySCF, in a triple-zeta basis with diffuse functions (quadruple zeta for CCSD(T)), on ωB97X-D3(BJ) structures, with a shared spin–orbit shift and, unless the value is vertical, zero-point energy. A member may never have been made. Each ion has the lowest form that any start reached. Other isomers weren't searched for, and may lie lower. The check that follows covers only the members that are marked as within it. On 36 measured adiabatic electron affinities of transition metals' compounds (mostly oxides and carbonyls, with only two halides), ωB97M-V is off by a mean of 0.20 eV (9.8%), which passes the limit of 12% that was set beforehand, as do its trends."], "members": [{"member": "WF2", "note": "The methods disagree on the spin of WF2: the singlet is lower in r²SCAN-D4, by up to 0.13 eV. The relaxed WF2 is taken as the triplet in every method. The methods disagree on the spin of WF2: the quintet is lower in r²SCAN-D4, by up to 0.09 eV. The relaxed WF2 is taken as the triplet in every method. Its own record has more doubts.", "ωB97M-V": 0.95, "PBE0-D3(BJ)": 1.06, "r²SCAN-D4": 1.07, "B2GP-PLYP-D3(BJ)": 0.96, "CCSD(T)": 1.07}, {"member": "WF(NH2)", "note": "The methods disagree on the spin of WF(NH2): the quintet is lower in PBE0-D3(BJ) and r²SCAN-D4, by up to 0.37 eV. The relaxed WF(NH2) is taken as the triplet in every method. The methods disagree on the spin of WF(NH2): the singlet is lower in r²SCAN-D4, by up to 0.10 eV. The relaxed WF(NH2) is taken as the triplet in every method. Its own record has more doubts.", "ωB97M-V": 0.79, "PBE0-D3(BJ)": 0.88, "r²SCAN-D4": 0.88, "B2GP-PLYP-D3(BJ)": 0.8, "CCSD(T)": 0.95}, {"member": "W(NH2)2", "note": "The methods disagree on the spin of W(NH2)2: the triplet is lower in ωB97M-V, by up to 0.04 eV. The relaxed W(NH2)2 is taken as the quintet in every method.", "ωB97M-V": 0.83, "PBE0-D3(BJ)": 0.54, "r²SCAN-D4": 0.46, "B2GP-PLYP-D3(BJ)": 0.73, "CCSD(T)": 0.84}], "agreement": {"margin": 0.05, "all methods": {"on_each_member's_sign": {"agree": 3, "disagree": 0}, "on_each_pair's_order": {"agree": 2, "disagree": 0, "too_close_to_tell": 1}}, "PBE0-D3(BJ) against ωB97M-V": {"on_each_member's_sign": {"agree": 3, "disagree": 0}, "on_each_pair's_order": {"agree": 2, "disagree": 0, "too_close_to_tell": 1}, "mean_difference": -0.03, "mean_absolute_difference_as_percent_of_the_mean_size": 19.1, "mean_absolute_difference_in_changes_between_members_as_percent_of_their_mean_size": 250.0}, "r²SCAN-D4 against ωB97M-V": {"on_each_member's_sign": {"agree": 3, "disagree": 0}, "on_each_pair's_order": {"agree": 2, "disagree": 0, "too_close_to_tell": 1}, "mean_difference": -0.0533, "mean_absolute_difference_as_percent_of_the_mean_size": 22.6, "mean_absolute_difference_in_changes_between_members_as_percent_of_their_mean_size": 306.3}, "B2GP-PLYP-D3(BJ) against ωB97M-V": {"on_each_member's_sign": {"agree": 3, "disagree": 0}, "on_each_pair's_order": {"agree": 2, "disagree": 0, "too_close_to_tell": 1}, "mean_difference": -0.0267, "mean_absolute_difference_as_percent_of_the_mean_size": 4.7, "mean_absolute_difference_in_changes_between_members_as_percent_of_their_mean_size": 68.8}, "CCSD(T) against ωB97M-V": {"on_each_member's_sign": {"agree": 3, "disagree": 0}, "on_each_pair's_order": {"agree": 2, "disagree": 0, "too_close_to_tell": 1}, "mean_difference": 0.0967, "mean_absolute_difference_as_percent_of_the_mean_size": 11.3, "mean_absolute_difference_in_changes_between_members_as_percent_of_their_mean_size": 93.7}}}, {"quantity": "the peak of the total cross section for ionisation by electrons, in Å²", "methods_and_checks": ["The binary-encounter-Bethe (BEB) model, on PySCF's Hartree–Fock orbitals with its threshold moved to DFT's ionisation energy, or on G₀W₀'s levels from ωB97X-D3(BJ). Both have core potentials beyond Ne. On 1 measured peak cross section of a transition metal's compound, BEB on Hartree–Fock's levels is off by 0.30 Å² (2.0%), but that is too few to judge."], "members": [{"member": "WF2", "note": "The methods disagree on the spin of WF2: the singlet is lower in r²SCAN-D4, by up to 0.13 eV. The relaxed WF2 is taken as the triplet in every method. The methods disagree on the spin of WF2: the quintet is lower in r²SCAN-D4, by up to 0.09 eV. The relaxed WF2 is taken as the triplet in every method.", "BEB on Hartree–Fock's levels": 6.32, "BEB on G₀W₀'s levels": 7.74}, {"member": "WF(NH2)", "note": "The methods disagree on the spin of WF(NH2): the quintet is lower in PBE0-D3(BJ) and r²SCAN-D4, by up to 0.37 eV. The relaxed WF(NH2) is taken as the triplet in every method. The methods disagree on the spin of WF(NH2): the singlet is lower in r²SCAN-D4, by up to 0.10 eV. The relaxed WF(NH2) is taken as the triplet in every method.", "BEB on Hartree–Fock's levels": 8.37, "BEB on G₀W₀'s levels": 10.2}, {"member": "W(NH2)2", "note": "The methods disagree on the spin of W(NH2)2: the triplet is lower in ωB97M-V, by up to 0.04 eV. The relaxed W(NH2)2 is taken as the quintet in every method.", "BEB on Hartree–Fock's levels": 11.1, "BEB on G₀W₀'s levels": 13.1}], "agreement": {"BEB on G₀W₀'s levels against BEB on Hartree–Fock's levels": {"on_each_member's_sign": {"agree": 3, "disagree": 0}, "on_each_pair's_order": {"agree": 3, "disagree": 0}, "mean_difference": 1.75, "mean_absolute_difference_as_percent_of_the_mean_size": 20.4, "mean_absolute_difference_in_changes_between_members_as_percent_of_their_mean_size": 12.1}}}, {"quantity": "the mean static electronic polarisability, in Å³", "methods_and_checks": ["ωB97M-V without its VV10 term, in PySCF, with all electrons in x2c-TZVPPall and diffuse functions. The polarisability is the electronic part alone, from the dipole in small static fields. The check that follows covers only the members that are marked as within it. On 16 measured polarisabilities (of hydrides, halides, three metallocenes and OsO4), ωB97M-V is off by a mean of 0.31 Å³ (3.6%), which passes the limit of 6% that was set beforehand, as do its trends."], "members": [{"member": "WF2", "note": "The methods disagree on the spin of WF2: the singlet is lower in r²SCAN-D4, by up to 0.13 eV. The relaxed WF2 is taken as the triplet in every method. The methods disagree on the spin of WF2: the quintet is lower in r²SCAN-D4, by up to 0.09 eV. The relaxed WF2 is taken as the triplet in every method.", "ωB97M-V": 7.38}, {"member": "WF(NH2)", "note": "The methods disagree on the spin of WF(NH2): the quintet is lower in PBE0-D3(BJ) and r²SCAN-D4, by up to 0.37 eV. The relaxed WF(NH2) is taken as the triplet in every method. The methods disagree on the spin of WF(NH2): the singlet is lower in r²SCAN-D4, by up to 0.10 eV. The relaxed WF(NH2) is taken as the triplet in every method.", "ωB97M-V": 9.56}, {"member": "W(NH2)2", "note": "The methods disagree on the spin of W(NH2)2: the triplet is lower in ωB97M-V, by up to 0.04 eV. The relaxed W(NH2)2 is taken as the quintet in every method.", "ωB97M-V": 10.6}]}]}